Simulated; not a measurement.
{"material": "A free film of α (corundum, R-3c) Ga2O3 with (01-12) faces, 8 layers of cations thick, at its crystal's own lattice, with 3 × (H2O taken up) on each face of the cell", "series": ["A free film of a compound in the phase α (corundum, R-3c) with (01-12) faces, 8 layers of cations thick, at its crystal's own lattice, with 3 × (H2O taken up) on each face of the cell. What changes is the compound.", "A free film of α (corundum, R-3c) Ga2O3 with (01-12) faces, 8 layers of cations thick, at its crystal's own lattice, with both faces ended alike. What changes is the ending.", "A free film of α (corundum, R-3c) Ga2O3 with (01-12) faces, 8 layers of cations thick, at its crystal's own lattice, with n × (H2O taken up) on each face of the cell. What changes is the number n."], "method": "Plane-wave PAW DFT in VASP 6.6.1, with static nuclei and a 600 eV cutoff, on a neutral periodic film of Ga16O30H12 with 14 Å of vacuum and a dipole correction. It was cut from the crystal's r²SCAN+rVV10 structure (indexed on a cell of 4.991, 4.991 and 13.437 Å at 90.0°, 90.0° and 120.0°), with a face of 4.991 × 5.326 Å at 90.0°. Energies are on a 2×3 k-mesh that is shifted off Γ. Levels are on a 4×4 one with Γ, which can miss a band's edge, and so are HSE06's energies, as differences from r²SCAN+rVV10's. One-shot HSE06 is HSE06's energy and levels on r²SCAN+rVV10's orbitals, without self-consistency. There is no vibrational energy, substrate or electrode. The learned potential PET-MAD, with an electrostatic term of ours, relaxed 994 arrangements of a face on 2 cuts of the crystal, with the inside held, and then 63 whole films. It also relaxed 5 starts made from the forms that like films take at another thickness or strain, in a smaller cell or in a like compound. With steps from PET-MAD, r²SCAN+rVV10 relaxed 5 structures, and this is the lowest that keeps the phase. The others ended +0.03, +0.26, +0.27 and +0.28 eV from it. No larger cell was searched, and no other phase unless this film or a like one fell into it. Every atom was free, with no symmetry. The other functionals' values are single points on that structure and on its crystal's. By our own marks, a film keeps its phase if at most a twentieth of its middle layers' bonds break, as few are new, and as vectors they lie within 0.35 Å of the crystal's on average. A bond that moves by over 1.2 Å counts as broken.", "known_errors": ["r²SCAN+rVV10's adsorption energies of water, with no vibrations, against 10 heats measured on oxides' powders: 39% off on average (our mark is 25%), and 10 are too large in size; the changes between them are 59% off (mark 50%), and 26 of 33 go the right way. This missed our marks.", "r²SCAN+rVV10's adsorption energies of water and ammonia, with no vibrations, against 6 from thermal desorption off single faces of TiO2 and MgO: 24% off on average (our mark is 25%), and 5 are too large in size; the changes between them are 40% off (mark 50%), and 6 of 6 go the right way. This met our marks.", "r²SCAN+rVV10's surface energies with water, against 7 measured on powders: 62% off on average (our mark is 25%), and 0 are too large in size; the changes between them are 92% off (mark 50%), and 13 of 17 go the right way. This missed our marks.", "The crystals' ionisation energies in HSE06, one-shot or self-consistent, against 9 from photoemission on oxides and GaN: 7% off on average (our mark is 10%), and 3 are too large in size; the changes between them are 71% off (mark 50%), and 24 of 27 go the right way. This missed our marks.", "A search with twice the effort, from another seed, found a lower form, by over 0.02 J/m², in 3 of 34 films with an ending or moved ions that keep their phase. The largest gain was 0.09 J/m², or 8% of their mean surface energy.", "The records give the forms so found, but a film with no such start may have missed as much.", "With hydrogen on the faces, the levels depend on which of several nearly tied arrangements is lowest. In 33 of our first 94 watered films with several forms, those within 0.1 eV of each other differed by over 0.5 eV in the vacuum's step, and by up to 1.9 eV, or 30% of an ionisation energy.", "In PBEsol, Quantum ESPRESSO's energies for each area differ from VASP's by 1.1% on average, in 82 of our bare films.", "On average over the 11 of our bare Ga2O3 films that had both, one-shot HSE06 differs from self-consistent HSE06 by 0.3% in the energy for each area, +0.09 eV (+1.2%) in the ionisation energy and +0.02 eV (+0.5%) in the gap."], "thickness_at_the_crystal's_density_nm": 1.45, "r²SCAN+rVV10_phase": "Of the 72 bonds that its middle has as cut, it has broken 0, and it has made 0 new. As vectors they lie 0.04 Å from the crystal's. The coordination there is 5.7. So it keeps its phase.", "energies": {"about": "The film's energy over that of its crystal and the gases, for the area of its two faces, so it's their mean. The cell takes up 6 H2O, as free molecules at 0 K.", "surface_energy_J_per_m2": {"r²SCAN+rVV10": -0.72, "r²SCAN": -0.698, "PBEsol": -0.745, "LDA": -1.244, "one-shot HSE06": -0.463}, "the_compound's_usual_phase": "β (C2/m)", "the_film's_energy_over_that_phase's_crystal_and_the_gases_meV_per_cation": {"r²SCAN+rVV10": -150.6, "r²SCAN": -116.2, "PBEsol": -129.8, "LDA": -264.1, "one-shot HSE06": -23.7}, "its_own_crystal's_part_of_that_meV_per_cation": {"r²SCAN+rVV10": -1.3, "r²SCAN": 28.6, "PBEsol": 24.7, "LDA": -6.1, "one-shot HSE06": 72.4}, "coverage": "11.29 × (H2O taken up) per nm²", "energy_of_the_change_from_the_bare_film_eV": {"for": "each (H2O taken up)", "r²SCAN+rVV10": -1.383, "r²SCAN": -1.235, "PBEsol": -1.182, "LDA": -1.572, "one-shot HSE06": -1.027, "methods_agree_on_the_sign": "yes"}}, "r²SCAN+rVV10_stress": {"about": "The film's stress beyond its crystal's, as the mean of its two faces. It's positive where a face would shrink, and x is along the cell's first axis.", "surface_stress_N_per_m": {"xx": 0.32, "yy": 1.08, "xy": 0.0}}, "levels_eV": {"the_top's_vacuum_over_the_bottom's": {"r²SCAN+rVV10": 0.01, "r²SCAN": 0.01, "PBEsol": 0.01, "LDA": 0.01}, "about_the_edges": "Against the vacuum beside each face. The film's own edges are its last filled and first empty levels, wherever in the film they lie. The crystal's edges are those of the bulk, placed by the mean potential at the middle layers' cations, so they leave out surface states and confinement.", "the_film's_own_edges": {"r²SCAN+rVV10": {"top": {"ionisation_energy": 6.28, "electron_affinity": 2.55}, "bottom": {"ionisation_energy": 6.27, "electron_affinity": 2.54}, "gap": 3.73}, "one-shot HSE06": {"top": {"ionisation_energy": 7.07, "electron_affinity": 2.25}, "bottom": {"ionisation_energy": 7.06, "electron_affinity": 2.24}, "gap": 4.82}}, "the_crystal's_edges": {"r²SCAN+rVV10": {"top": {"ionisation_energy": 6.34, "electron_affinity": 2.84}, "bottom": {"ionisation_energy": 6.33, "electron_affinity": 2.83}, "gap": 3.5}, "one-shot HSE06": {"top": {"ionisation_energy": 7.11, "electron_affinity": 2.53}, "bottom": {"ionisation_energy": 7.11, "electron_affinity": 2.53}, "gap": 4.58}}, "change_in_the_crystal's_ionisation_energy_from_the_bare_film_as_the_faces'_mean": {"r²SCAN+rVV10": -0.97, "one-shot HSE06": -0.96, "methods_agree_on_the_sign": "yes"}}, "r²SCAN+rVV10_structure": {"about": "Coordinations are Hoppe's effective ones, with their weighted bond lengths. An anion's charge is Bader's, with its hydrogens'. A face's anions are those down to 1.2 Å under its outer layer of cations.", "space_group_within_0.05_A": "P2", "its_cut_leaves_two_like_faces": true, "the_crystal": {"coordination": 5.7, "bond_A": 1.984, "bader_charge_e": 1.98, "anions": ["6 O on 4 cations at 2.00 Å, -1.32 e"]}, "layers_of_cations_from_the_top": {"coordination": [5.9, 5.8, 5.7, 5.7, 5.8, 5.7, 5.8, 5.9], "bond_A": [1.998, 1.984, 1.982, 1.984, 1.984, 1.983, 1.984, 1.998], "bader_charge_e": [2.0, 1.97, 1.97, 1.98, 1.98, 1.97, 1.97, 2.0]}, "spacings_between_them_A": [2.247, 1.494, 2.11, 1.526, 2.111, 1.493, 2.247], "their_changes_from_the_crystal's_percent": [6.9, -2.5, 0.4, -0.4, 0.4, -2.6, 6.9], "each_face's_anions_and_any_foreign_ones_inside": {"top": ["1 O on 3 cations at 1.95 Å, -1.31 e", "1 OH on 1 cation at 1.96 Å, -0.70 e", "2 OH on 2 cations at 1.99 Å, -0.67 e", "1 OH on 3 cations at 2.02 Å, -0.66 e", "1 OH2 on 1 cation at 2.09 Å, +0.02 e"], "bottom": ["1 O on 3 cations at 1.95 Å, -1.31 e", "1 OH on 1 cation at 1.96 Å, -0.70 e", "2 OH on 2 cations at 1.99 Å, -0.67 e", "1 OH on 3 cations at 2.02 Å, -0.66 e", "1 OH2 on 1 cation at 2.09 Å, +0.02 e"]}, "cell_A": [[4.991, 0.0, 0.0], [0.0, 5.326, 0.0], [0.0, 0.0, 32.2]], "fractional_positions": {"H": "0.9896 0.1782 0.7829; 0.7826 0.7632 0.7681; 0.7357 0.4624 0.7660; 0.4023 0.0180 0.7532; 0.0449 0.6237 0.7139; 0.5376 0.2143 0.7057; 0.5371 0.9938 0.2943; 0.0443 0.5843 0.2862; 0.4008 0.1907 0.2468; 0.7355 0.7448 0.2339; 0.7817 0.4439 0.2319; 0.9891 0.0298 0.2171", "O": "0.6490 0.6315 0.7640; 0.8507 0.1525 0.7626; 0.3515 0.9997 0.7244; 0.1808 0.4960 0.7216; 0.8488 0.8404 0.6910; 0.6548 0.3359 0.6902; 0.1529 0.1695 0.6489; 0.3537 0.6752 0.6471; 0.8029 0.5429 0.6126; 0.6949 0.0463 0.6120; 0.1499 0.9107 0.5787; 0.3421 0.4100 0.5783; 0.6486 0.7363 0.5343; 0.8452 0.2371 0.5340; 0.1939 0.6039 0.5000; 0.3003 0.1039 0.5000; 0.8451 0.9706 0.4659; 0.6485 0.4715 0.4657; 0.3419 0.7980 0.4217; 0.1497 0.2973 0.4213; 0.6945 0.1619 0.3880; 0.8025 0.6652 0.3873; 0.3533 0.5330 0.3529; 0.1525 0.0386 0.3511; 0.6543 0.8722 0.3098; 0.8483 0.3677 0.3091; 0.1800 0.7120 0.2784; 0.3509 0.2084 0.2757; 0.8503 0.0558 0.2374; 0.6485 0.5760 0.2360", "Ga": "0.0104 0.1725 0.7072; 0.5060 0.6835 0.7036; 0.0006 0.8200 0.6369; 0.4911 0.3213 0.6343; 0.4993 0.7692 0.5892; 0.9945 0.2645 0.5892; 0.9970 0.8802 0.5238; 0.4970 0.3803 0.5236; 0.4970 0.8273 0.4764; 0.9969 0.3275 0.4762; 0.9943 0.9435 0.4108; 0.4990 0.4391 0.4108; 0.4907 0.8870 0.3657; 0.0002 0.3881 0.3631; 0.5055 0.5245 0.2964; 0.0098 0.0355 0.2929"}}, "notes_on_the_results": {"doubts": ["It lies on another cut of the crystal than the one that breaks the fewest bonds, on which it ended higher or left its phase. Like films may lie on either cut, and a difference between them can be mainly due to that.", "The bare film that its change counts from lies on another cut of the crystal, so that change includes rearranging the film from one cut to the other."]}, "run_times": ["a crystal's r²SCAN+rVV10 relaxation in VASP, with steps from PET-MAD, 2 runs (10 atoms): 616 to 629 s each on 16 vCPUs (AMD EPYC).", "a search of the faces with the learned potential PET-MAD, 7 runs (40 to 58 atoms): 86 to 994 s each on 16 vCPUs (AMD EPYC, Intel Xeon).", "a film's r²SCAN+rVV10 relaxation in VASP, with steps from PET-MAD (40 atoms): 837 s on 16 vCPUs (AMD EPYC).", "a film's r²SCAN+rVV10 relaxation in VASP, with steps from PET-MAD, 5 runs (58 atoms): 376 to 1,071 s each on 32 vCPUs (AMD EPYC, Intel Xeon).", "relaxations with the learned potential PET-MAD, 6 runs (40 to 58 atoms): 22 to 38 s each on 8 vCPUs (AMD EPYC, Intel Xeon).", "a film's single points in VASP, in r²SCAN+rVV10, r²SCAN, PBEsol and the LDA, with Bader's charges by critic2 (58 atoms): 651 s on 32 vCPUs (Intel Xeon).", "a film's one-shot HSE06 single point in VASP, after one in r²SCAN+rVV10 (58 atoms): 1,306 s on 32 vCPUs (Intel Xeon).", "a crystal's single points in VASP, in r²SCAN+rVV10, r²SCAN, PBEsol and the LDA, with Bader's charges by critic2 (10 atoms): 284 s on 8 vCPUs (AMD EPYC).", "a crystal's one-shot HSE06 single point in VASP, after one in r²SCAN+rVV10, 3 runs (10 atoms): 357 to 472 s each on 16 vCPUs (AMD EPYC, Intel Xeon).", "a crystal's single points in VASP, in r²SCAN+rVV10, r²SCAN, PBEsol and the LDA, with Bader's charges by critic2, 2 runs (10 atoms): 281 to 400 s each on 16 vCPUs (AMD EPYC, Intel Xeon).", "a film's single points in VASP, in r²SCAN+rVV10, r²SCAN, PBEsol and the LDA, with Bader's charges by critic2 (40 atoms): 640 s on 16 vCPUs (Intel Xeon).", "a film's one-shot HSE06 single point in VASP, after one in r²SCAN+rVV10 (40 atoms): 1,359 s on 16 vCPUs (Intel Xeon).", "a molecule's r²SCAN+rVV10 relaxation in VASP, and its single points in the other functionals (3 atoms): 457 s on 16 vCPUs (AMD EPYC)."]}